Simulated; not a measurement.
{"formula": "Hf5Sn3", "space_group": "P6_3/mcm", "property": "relaxed structure and ground state", "method": {"name": "r²SCAN+D4", "program": "dft", "in_general": "The crystal is relaxed with density functional theory in a plane-wave PAW code, using r²SCAN+D4, with spin. That is r²SCAN, a meta-GGA functional, with the D4 correction for dispersion forces. DFT starts from a learned potential's guess (PET-MAD or PET-OMat) where that lies near the starting structure, and from the starting structure too where the guess goes far. A few collinear magnetic orders are tried wherever a moment survives, and the relaxation keeps the starting symmetry unless such an order lowers it. All this is at 0 K, for perfectly ordered crystals, without zero-point energy, spin–orbit coupling or a Hubbard U. D4 adds an attraction between pairs of atoms, whose strength goes by their elements, their numbers of neighbours and their estimated charges, and a term for triples. For many elements the pairs' strength can change abruptly with the number of neighbours, which put steps of up to 40 meV per atom in the energies of their measured crystals as we scaled the cells. Such steps turned up with Be, Na, Mg, K, Ca, Cr, Mn, Fe, Co, Ni, Rb, Sr, Tc, Ru, Pd, In, Sn, Cs, Ba, Eu, Re, Os, Tl and Pb, though seldom with some of them. Smaller ones, of up to about 7 meV per atom, also turned up with some of the other elements, most often Mo and W.", "caveats": ["Grey tin, the reference for Sn, really lies about 0.02 eV per atom below white tin, the metal (Mehl et al., arXiv:2010.07168), and r²SCAN makes that 0.13. So a metal's formation energy can be about 0.1 eV too high for each Sn atom, as our fit to measured intermetallics also finds, with a wide scatter. That changes its energy above competing phases only as far as elemental Sn is one of those competing phases."]}, "notes": ["Grey tin, the reference for Sn, really lies about 0.02 eV per atom below white tin, the metal (Mehl et al., arXiv:2010.07168), and r²SCAN makes that 0.13. So a metal's formation energy can be about 0.1 eV too high for each Sn atom, as our fit to measured intermetallics also finds, with a wide scatter. That changes its energy above competing phases only as far as elemental Sn is one of those competing phases.", "The dispersion term of r²SCAN+D4 can change abruptly with an atom's number of neighbours. As we scaled measured crystals' cells, this put steps of up to 7 meV per atom in the energies of some with Sn. We didn't check this crystal or its elements' references for such a step. One could make its cell and energy wrong."], "values": {"volume_Å3_per_atom": 21.71, "density_g_per_cm3": 11.94, "formation_energy_eV_per_atom": -0.45, "band_gap_eV": 0.0, "magnetic_order": "none"}, "structure": {"cell": {"a": 8.393, "c": 5.693}, "sites": [["Hf", "4d", "1/3", "2/3", 0], ["Hf", "6g", 0.2452, 0, 0.25], ["Sn", "6g", 0.6073, 0, 0.25]], "relaxed_in": "r²SCAN+D4", "starting_structure": "a measured one from the Crystallography Open Database", "before_relaxation": {"space_group": "P6_3/mcm", "cell": {"a": 8.376, "c": 5.737}, "sites": [["Hf", "4d", "1/3", "2/3", 0], ["Hf", "6g", 0.24, 0, 0.25], ["Sn", "6g", 0.615, 0, 0.25]]}}, "measured": ["Measured at an unlisted temperature: a = 8.376 Å and c = 5.737 Å (Monatshefte für Chemie 91, 1174, 1960; COD 1523285). The relaxed volume is 0.4% smaller. In the measured cell, the relaxed fractional coordinates put every atom within 0.07 Å of its measured place."], "notes_on_the_results": {"notes": ["Relaxed Hf₅Sn₃: space group P6_3/mcm, 16 atoms in the primitive cell, 21.71 Å³ per atom, 11.94 g/cm³", "Neighbours: Hf1 has 8 Hf (2 at 2.85 and 6 at 3.53 Å) and 6 Sn at 2.95 Å. Hf2 has 5 Sn (2 at 2.88, 1 at 3.04 and 2 at 3.10 Å) and 10 Hf (4 at 3.51, 4 at 3.53 and 2 at 3.56 Å). Sn has 9 Hf at 2.88 to 3.10 Å and 2 Sn at 3.37 Å.", "Formation energy: −0.450 eV per atom, from hcp Hf (space group P6_3/mmc) and grey Sn (space group Fd-3m).", "Magnetism: no moments. No lower state came from starting with parallel spins.", "Band gap (r²SCAN+D4): none, so it is a metal. The density of states at the Fermi level, averaged over about 0.1 eV, is 0.45 per eV per atom."]}, "run_times": {"this_calculation": ["r²SCAN+D4 single point, 5 runs (16 atoms): from 12 s (150 k-points, light settings) to 40 s (150 k-points, spin-polarised, light settings) on 4 vCPUs, summing to 2.2 min.", "r²SCAN+D4 relaxation (16 atoms, 175 k-points, 5 steps): 11 s on 16 vCPUs (AMD EPYC).", "r²SCAN+D4 single point with band energies (16 atoms, 175 k-points, bands at 78 k-points): 17 s on 16 vCPUs (AMD EPYC).", "Together these used 16 vCPU-minutes."]}}